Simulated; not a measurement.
{"formula": "Cs2NaLaF6", "space_group": "Fm-3m", "property": "orbital make-up of the electronic states", "method": {"name": "r²SCAN, with Löwdin's projections of the states", "program": "our DFT code", "known_error": "In our tests on 61 crystals, our DFT code and VASP agreed within 0.05 eV on a centre and 1 point on a share nine times in ten, but another choice of orbitals often changes a share by 10 to 60% of itself, and typically moves a centre by 0.1 eV, or by 0.3 for an early metal's d and 0.7 for a metal's p."}, "notes": ["Our DFT code projects the states on free atoms' orbitals, made orthogonal by Löwdin's method, and our own script averages over energy, so counts and shares are approximate.", "A shell's centre is the mean energy of the middle 80% of its filled states, over all its element's atoms, and its marks are the means around their 10% and 90% points. Its count includes its share of the bonds, so a formally empty shell has one too.", "What a shell has below the lowest energy that is counted, as in the 2s bands of N, O and F, is left out, so its count can be short.", "Energies are from the valence-band top, and states are counted down to −12 eV, or −17 for Cs 5p. A shell may have gaps between its marks, so its centre is a mean and needn't be a level. Weight in a distant band can pull a mark far out, and the centre too.", "The shares of the highest filled and the lowest empty state are means over any states that are degenerate with them. Those within 0.3 eV can differ, since a flatter band nearby can outweigh that state.", "The rest of the states lies in shells that aren't named, such as most elements' outer s, or in no orbital, as between the atoms. At the lowest empty state it is so large that the named shells are a poor description. Most metals' empty p shells aren't projected on, so their neighbours' counts and shares take in part of that weight.", "The empty d shell of Cs isn't projected on, so the other atoms' shares take in part of that weight.", "The d shell of La is wide enough to take in part of the neighbours' states, so its weight in the filled states can be too high.", "The f shell of La is empty in the free atom, so its count is mixed in from other states, and its weight in the filled states depends much on the projection.", "r²SCAN puts the empty f levels of La too low, so their share of the lowest empty states can be too high.", "These states are calculated without spin–orbit coupling, which would split Cs 5p.", "The remaining notes are on the crystal's structure and ground state.", "The gap of a halide in r²SCAN is typically 25 to 35% too narrow, by our tests."], "values": {"filled_shells": {"Cs 5p": {"electrons_per_atom": 5.9, "centre_eV": -4.62, "lower_mark_eV": -4.8, "upper_mark_eV": -3.9}, "La 5d": {"electrons_per_atom": 1.0, "centre_eV": -1.34, "lower_mark_eV": -3.7, "upper_mark_eV": -0.8}, "La 4f": {"electrons_per_atom": 0.2, "centre_eV": -0.48, "lower_mark_eV": -1.1, "upper_mark_eV": -0.1}, "F 2p": {"electrons_per_atom": 5.7, "centre_eV": -0.64, "lower_mark_eV": -1.4, "upper_mark_eV": -0.1}}, "shares_within_0.3_eV_of_the_valence_band_top_percent": {"F 2p": 95, "La 4f": 1, "the rest": 5}, "shares_within_0.3_eV_of_the_conduction_band_bottom_percent": {"La 4f": 98, "F 2p": 1, "the rest": 2}, "shares_of_the_highest_filled_state_percent": {"F 2p": 93, "La 4f": 1, "the rest": 6}, "shares_of_the_lowest_empty_state_percent": {"the rest": 100}}, "structure": {"cell": {"a": 9.247}, "sites": [["Cs", "8c", 0.25, 0.25, 0.25], ["Na", "4a", 0, 0, 0], ["La", "4b", 0.5, 0.5, 0.5], ["F", "24e", 0.2492, 0, 0]], "relaxed_in": "r²SCAN", "starting_structure": "a calculated one from the Alexandria database"}, "ground_state": {"method": "r²SCAN", "program": "our DFT code", "energy_above_hull_meV_per_atom": 21, "magnetic_order": "none"}, "notes_on_the_results": {"notes": ["The highest energy at which Cs 5p holds most of the states is −4.36 eV, and the next band begins 2.50 eV above that."]}, "run_times": {"this_property": ["Our DFT code, r²SCAN single point with density of states (10 atoms, 5×5×5 k-mesh, 11×11×11 k-mesh for the density of states): 8 s on 16 vCPUs (Intel Xeon)."]}}